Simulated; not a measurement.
{"series": "on bare Ru(0001): first a precursor of Si dissociates at its bond to Cl; and in this step the two parts join again and leave", "what_changes": "the rest of the precursor", "about": "These values are gathered from the members' own records, and the series may have further members that aren't given here. A pair of members is compared in the methods that have both. The methods disagree on it if two put it in opposite orders, each by more than any stated margin, and it's otherwise too close to tell if one is within that margin. Signs are counted likewise. A percentage is null where the mean size is within the margin. Agreement between methods doesn't show that they're right.", "quantities": [{"quantity": "the barrier from the lowest earlier minimum on the surface to the saddle, in eV", "methods_and_checks": ["Plane-wave PAW DFT on slabs in the DFT code, with no zero-point terms. A learned potential proposed the structures, r²SCAN+rVV10 converged them, and any other method is a single point on those. This sort of step hasn't been checked against measurements. Where 17 of our saddles' energies from the gas were set against experiments, mostly for small molecules on silicon and metals, r²SCAN+rVV10 was off by 0.38 eV on average (70% of their mean size), and too low in 16. On the same structures the error was 0.30 eV (55%) in rev-vdW-DF2, 0.28 eV (51%) in RPBE. RPBE has no dispersion term, so can put a state that dispersion binds, as it does a large adsorbed molecule, far too high. The methods' agreement is therefore also counted without it."], "members": [{"member": "SiH₃Cl", "note": "Its own record lists a doubt. No saddle was sought for its molecule's release from the metal.", "r²SCAN+rVV10": 0.93, "rev-vdW-DF2": 0.81, "RPBE": 0.71}, {"member": "SiMe₃Cl", "note": "Its own record lists a doubt.", "r²SCAN+rVV10": 2.08, "rev-vdW-DF2": 1.83, "RPBE": 1.4}], "agreement": {"margin": 0.03, "all methods but RPBE": {"on_each_member's_sign": {"agree": 2, "disagree": 0}, "on_each_pair's_order": {"agree": 1, "disagree": 0}}, "all methods": {"on_each_member's_sign": {"agree": 2, "disagree": 0}, "on_each_pair's_order": {"agree": 1, "disagree": 0}}, "rev-vdW-DF2 against r²SCAN+rVV10": {"on_each_member's_sign": {"agree": 2, "disagree": 0}, "on_each_pair's_order": {"agree": 1, "disagree": 0}, "mean_difference": -0.185, "mean_absolute_difference_as_percent_of_the_mean_size": 12.3, "mean_absolute_difference_in_changes_between_members_as_percent_of_their_mean_size": 11.3}, "RPBE against r²SCAN+rVV10": {"on_each_member's_sign": {"agree": 2, "disagree": 0}, "on_each_pair's_order": {"agree": 1, "disagree": 0}, "mean_difference": -0.45, "mean_absolute_difference_as_percent_of_the_mean_size": 29.9, "mean_absolute_difference_in_changes_between_members_as_percent_of_their_mean_size": 40.0}}}, {"quantity": "the largest rise on the whole way from the reactants to the products, any desorption included, in eV", "methods_and_checks": ["Plane-wave PAW DFT on slabs in the DFT code, with no zero-point terms. A learned potential proposed the structures, r²SCAN+rVV10 converged them, and any other method is a single point on those. This sort of step hasn't been checked against measurements. Where 17 of our saddles' energies from the gas were set against experiments, mostly for small molecules on silicon and metals, r²SCAN+rVV10 was off by 0.38 eV on average (70% of their mean size), and too low in 16. On the same structures the error was 0.30 eV (55%) in rev-vdW-DF2, 0.28 eV (51%) in RPBE. RPBE has no dispersion term, so can put a state that dispersion binds, as it does a large adsorbed molecule, far too high. The methods' agreement is therefore also counted without it."], "members": [{"member": "SiH₃Cl", "note": "Its own record lists a doubt. No saddle was sought for its molecule's release from the metal.", "r²SCAN+rVV10": 4.2, "rev-vdW-DF2": 3.71, "RPBE": 2.51}, {"member": "SiMe₃Cl", "note": "Its own record lists a doubt.", "r²SCAN+rVV10": 2.32, "rev-vdW-DF2": 1.9, "RPBE": 1.4}], "agreement": {"margin": 0.03, "all methods but RPBE": {"on_each_member's_sign": {"agree": 2, "disagree": 0}, "on_each_pair's_order": {"agree": 1, "disagree": 0}}, "all methods": {"on_each_member's_sign": {"agree": 2, "disagree": 0}, "on_each_pair's_order": {"agree": 1, "disagree": 0}}, "rev-vdW-DF2 against r²SCAN+rVV10": {"on_each_member's_sign": {"agree": 2, "disagree": 0}, "on_each_pair's_order": {"agree": 1, "disagree": 0}, "mean_difference": -0.455, "mean_absolute_difference_as_percent_of_the_mean_size": 14.0, "mean_absolute_difference_in_changes_between_members_as_percent_of_their_mean_size": 3.7}, "RPBE against r²SCAN+rVV10": {"on_each_member's_sign": {"agree": 2, "disagree": 0}, "on_each_pair's_order": {"agree": 1, "disagree": 0}, "mean_difference": -1.31, "mean_absolute_difference_as_percent_of_the_mean_size": 40.0, "mean_absolute_difference_in_changes_between_members_as_percent_of_their_mean_size": 41.0}}}, {"quantity": "the reaction energy, in eV", "methods_and_checks": ["Plane-wave PAW DFT on slabs in the DFT code, with no zero-point terms. A learned potential proposed the structures, r²SCAN+rVV10 converged them, and any other method is a single point on those. This sort of step hasn't been checked against measurements. Where 17 of our saddles' energies from the gas were set against experiments, mostly for small molecules on silicon and metals, r²SCAN+rVV10 was off by 0.38 eV on average (70% of their mean size), and too low in 16. On the same structures the error was 0.30 eV (55%) in rev-vdW-DF2, 0.28 eV (51%) in RPBE. RPBE has no dispersion term, so can put a state that dispersion binds, as it does a large adsorbed molecule, far too high. The methods' agreement is therefore also counted without it."], "members": [{"member": "SiH₃Cl", "note": "Its own record lists a doubt. No saddle was sought for its molecule's release from the metal.", "r²SCAN+rVV10": 4.03, "rev-vdW-DF2": 3.51, "RPBE": 2.35}, {"member": "SiMe₃Cl", "note": "Its own record lists a doubt.", "r²SCAN+rVV10": 2.32, "rev-vdW-DF2": 1.9, "RPBE": 0.15}], "agreement": {"margin": 0.03, "all methods but RPBE": {"on_each_member's_sign": {"agree": 2, "disagree": 0}, "on_each_pair's_order": {"agree": 1, "disagree": 0}}, "all methods": {"on_each_member's_sign": {"agree": 2, "disagree": 0}, "on_each_pair's_order": {"agree": 1, "disagree": 0}}, "rev-vdW-DF2 against r²SCAN+rVV10": {"on_each_member's_sign": {"agree": 2, "disagree": 0}, "on_each_pair's_order": {"agree": 1, "disagree": 0}, "mean_difference": -0.47, "mean_absolute_difference_as_percent_of_the_mean_size": 14.8, "mean_absolute_difference_in_changes_between_members_as_percent_of_their_mean_size": 5.8}, "RPBE against r²SCAN+rVV10": {"on_each_member's_sign": {"agree": 2, "disagree": 0}, "on_each_pair's_order": {"agree": 1, "disagree": 0}, "mean_difference": -1.93, "mean_absolute_difference_as_percent_of_the_mean_size": 60.6, "mean_absolute_difference_in_changes_between_members_as_percent_of_their_mean_size": 28.7}}}]}